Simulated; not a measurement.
{"formula": "SrAu2Bi3", "space_group": "C2/m", "property": "electric field gradients and quadrupole couplings", "method": {"name": "r²SCAN+rVV10", "program": "dft", "known_error": "These runs use's own PAW data, which differ from the ground state's."}, "notes": ["Spin–orbit coupling is left out, which can move the gradients at and beside Au and Bi. In our tests it moved some heavy elements' by next to nothing, and Bi's in Bi₂Se₃ by over half."], "caution": "Some of these results are doubtful; see the notes after them.", "structure": {"cell": {"a": 17.593, "b": 4.532, "c": 8.931, "beta": 109.65}, "sites": [["Sr", "4i", 0.1124, 0, 0.0444], ["Au", "4i", 0.2494, 0, 0.8929], ["Au", "4i", 0.4955, 0, 0.8389], ["Bi", "4i", 0.0529, 0, 0.3811], ["Bi", "4i", 0.3149, 0, 0.625], ["Bi", "4i", 0.3532, 0, 0.2473]], "relaxed_in": "r²SCAN+rVV10", "starting_structure": "a calculated one from the Alexandria database"}, "values": {"sites": {"Sr": {"Vzz_1e21_V_per_m2": 4.2, "asymmetry": 0.5, "isotope": "87Sr", "quadrupole_coupling_size_MHz": 31.0, "highest_NQR_line_MHz": 5.06}, "Au1": {"Vzz_1e21_V_per_m2": 13.2, "asymmetry": 0.47, "isotope": "197Au", "quadrupole_coupling_size_MHz": 175, "highest_NQR_line_MHz": 90.6}, "Au2": {"Vzz_1e21_V_per_m2": -15.5, "asymmetry": 0.32, "isotope": "197Au", "quadrupole_coupling_size_MHz": 205, "highest_NQR_line_MHz": 104}, "Bi1": {"Vzz_1e21_V_per_m2": -30.5, "asymmetry": 0.26, "Vzz_axis": "at 51° to its shortest bond (to Au)", "isotope": "209Bi", "quadrupole_coupling_size_MHz": 311, "highest_NQR_line_MHz": 51.6}, "Bi2": {"Vzz_1e21_V_per_m2": 39.1, "asymmetry": 0.47, "Vzz_axis": "at 54° to its shortest bond (to Au)", "isotope": "209Bi", "quadrupole_coupling_size_MHz": 399, "highest_NQR_line_MHz": 65.3}, "Bi3": {"Vzz_1e21_V_per_m2": 15.5, "asymmetry": 0.48, "Vzz_axis": "at 54° to its shortest bond (to Au)", "isotope": "209Bi", "quadrupole_coupling_size_MHz": 158, "highest_NQR_line_MHz": 25.8}}}, "ground_state": {"method": "r²SCAN+rVV10", "program": "dft", "energy_above_hull_meV_per_atom": 75, "magnetic_order": "none"}, "notes_on_the_results": {"notes": ["The gradients are for atoms at rest. Vzz is the tensor's principal value of largest size. A coupling is the size of eQVzz/h, for the isotope's tabulated quadrupole moment Q (Stone, IAEA, INDC(NDS)-0833, 2021, and for Bi arXiv:2503.19488). A site's number counts its element's sites in the structure's order.", "At Bi3, a coarser mesh of k-points changes the gradient by 6%.", "By Löwdin's projections in the DFT code, Bi1's p orbital along the axis of Vzz holds 1.18 electrons, and the two across it 1.01 each on average; Bi2's p orbital along the axis of Vzz holds 0.95 electrons, and the two across it 1.11 each on average; Bi3's p orbital along the axis of Vzz holds 1.07 electrons, and the two across it 1.12 each on average. These counts move charge from anions to cations, so they compare only between sites with like neighbours, and to about 0.03 electron. In our tests an imbalance of under 0.2 electron followed the gradient poorly.", "The gradient at Au1 and Au2 is less sure than the known error says. Those of linear gold(I) were 11 to 38% too small, and those of square-planar gold(III) up to 1.9 mm/s off, most of all where the measured one is near zero.", "At Sr, Au1 and Au2, a coarser mesh of k-points may change the gradient by up to a quarter, or by 0.04 × 10²¹ V/m² where it is small."]}, "run_times": {"this_property": ["r²SCAN+rVV10 single point with electric field gradients (12 atoms, 588 k-points): 48 s on 16 vCPUs (Intel Xeon).", "r²SCAN+rVV10 single point with electric field gradients on a coarser k-mesh as a check (12 atoms, 288 k-points): 55 s on 4 vCPUs (Intel Xeon).", "r²SCAN+rVV10 single point (12 atoms, 288 k-points): 17 s on 16 vCPUs (AMD EPYC).", "Together these used 21 vCPU-minutes."]}}